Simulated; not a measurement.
{"formula": "RbCeTiSe4", "space_group": "P2_1/m", "property": "relaxed structure and formation energy", "method": {"name": "r²SCAN+rVV10", "program": "dft", "known_error": "On compounds with a large volume per atom in our tests, it missed measured formation enthalpies by 0.06 eV per atom and volumes by 1.7% on average. Its competing phases and elements may have used any of our builds. Put on one zero, their energies agreed within 0.13 meV per atom in nine of ten, but about one magnetic run in fifty ended in another state."}, "notes": ["A learned potential took the relaxation's first steps, and DFT finished it. No distortion of lower symmetry was looked for, except any that an order of spins or orbitals brings, so the crystal may be unstable against one.", "The hull is built from a list of measured and predicted phases of these elements, in the same method. Most of those were relaxed by a learned potential and then loosely by DFT, which in a few left the potential's cell as it was.", "In our tests the cohesive energies of 22 transition metals missed by 0.4 eV per atom on average, and a compound carries its elements' errors in proportion.", "A label such as Se1 counts that element's sites, in the structure's order.", "The formation energy is relative to bcc Rb, fcc Ce, ω-Ti (lower in r²SCAN+rVV10 than its usual form) and trigonal Se.", "Our list of phases has no other structure of this formula, so none was compared.", "r²SCAN leaves the 4f electron of trivalent Ce at the Fermi level, which can make an insulator a metal. A partly filled 4f shell has several states in r²SCAN, and a calculation can end in one that is up to 0.1 eV per atom above the lowest.", "r²SCAN+rVV10 can choose the wrong magnetic order, or give one to a crystal that really has none.", "The moment on Ce is the spin alone, without the orbital moment, which opposes the spin and is usually larger."], "caution": "Some of these results are doubtful; see the notes after them.", "values": {"formation_energy_eV_per_atom": -1.684, "energy_above_hull_meV_per_atom": 27, "cohesive_energy_eV_per_atom": 4.67, "band_gap_eV": 0.9, "gap_is_direct": false, "least_direct_gap_eV": 0.92, "density_g_per_cm3": 4.57, "volume_Å3_per_atom": 30.59, "magnetic_order": "ferromagnetic", "kind_of_order_is_decided_in_this_method": false, "net_moment_μB_per_formula_unit": 1.0, "dimensions_of_bonding": 3, "is_polar": false, "nearest_neighbours_Å": {"Ti–Se": 2.35, "Ce–Se": 3.02, "Rb–Se": 3.38}, "neighbours": {"Rb": "8 Se at 3.38 to 3.66 Å", "Ce": "8 Se (6 at 3.02 to 3.06 and 2 at 3.71 Å) and 2 Ti at 3.68 Å [1 more Se at 4.32 Å]", "Ti": "4 Se (1 at 2.35, 1 at 2.36 and 2 at 2.38 Å) and 2 Ce at 3.68 Å [TiSe₄ tetrahedron, angles 99 to 115°]", "Se1": "1 Ti at 2.35 Å, 3 Ce (1 at 3.03 and 2 at 3.71 Å) and 1 Rb at 3.38 Å", "Se2": "1 Ti at 2.36 Å, 1 Ce at 3.02 Å and 3 Rb (1 at 3.46 and 2 at 3.66 Å)", "Se3": "1 Ti at 2.38 Å, 2 Ce at 3.03 and 3.06 Å and 2 Rb at 3.61 and 3.66 Å"}, "lowest_mixture_of_other_formulas": [{"formula": "RbCeSe2", "space_group": "R-3m", "share_of_atoms": 0.571, "formation_energy_eV_per_atom": -2.017, "structure_is_from": "the Materials Project"}, {"formula": "TiSe2", "space_group": "P-3m1", "share_of_atoms": 0.429, "formation_energy_eV_per_atom": -1.304, "structure_is_from": "the Materials Project"}], "energy_above_that_mixture_meV_per_atom": 27}, "structure": {"cell": {"a": 6.994, "b": 6.946, "c": 9.3, "beta": 108.59}, "sites": [["Rb", "2e", 0.2342, 0.25, 0.4377], ["Ce", "2e", 0.2723, 0.25, 0.9499], ["Ti", "2e", 0.7176, 0.25, 0.82], ["Se", "2e", 0.9221, 0.25, 0.0756], ["Se", "2e", 0.9203, 0.25, 0.66], ["Se", "4f", 0.4847, 0.5096, 0.7821]], "relaxed_in": "r²SCAN+rVV10", "before_relaxation": {"source": "a calculated one from the Alexandria database", "space_group": "P2_1/m", "cell": {"a": 7.041, "b": 7.03, "c": 9.55, "beta": 108.11}, "sites": [["Rb", "2e", 0.232, 0.25, 0.438], ["Ce", "2e", 0.2763, 0.25, 0.9505], ["Ti", "2e", 0.7238, 0.25, 0.8278], ["Se", "2e", 0.9292, 0.25, 0.0759], ["Se", "2e", 0.9292, 0.25, 0.6713], ["Se", "4f", 0.4893, 0.5089, 0.7903]]}}, "notes_on_the_results": {"notes": ["The lowest orders that were compared lie within 1 meV per magnetic atom of each other, so in this method the crystal would order only below about 10 K, if at all, unless other pairs of spins couple more strongly.", "Through its 8 Se, Ce shares edges with 4 Ce and 4 Ti, and corners with 2 Ce. Through its 4 Se, Ti shares edges with 4 Ce. That count leaves out Rb.", "The magnetic order is undecided, since the lowest states are too close to rank with confidence.", "The band gap is indirect, from the zone-boundary point k = (0.5, 0.5, −0.5) to Γ. Both edges of the gap belong to the majority spin. The least direct gap within one spin lies at a point near k = (0.15, 0.1, −0.02). Here k is in the reciprocal axes of the conventional cell.", "Beside the open 4f shell of trivalent Ce, the gap in r²SCAN+rVV10 usually opens at the 4f levels, and one of this size was typically a third of HSE06's in our tests."]}, "run_times": {"relaxation_and_ground_state": ["The learned potential PET-MAD, first guess at the structure, which DFT may not use (14 atoms): 13 s on 4 vCPUs (AMD EPYC).", "r²SCAN+rVV10 single point (14 atoms, 24 k-points, spin-polarised): 2.8 min on 4 vCPUs (Intel Xeon).", "r²SCAN+rVV10 single point, 15 runs (spin-polarised): from 20 s (14 atoms, 36 k-points, light settings) to 4.7 min (14 atoms, 96 k-points) on 16 vCPUs, summing to 18 min.", "r²SCAN+rVV10 relaxation (14 atoms, 48 k-points, spin-polarised, 7 steps): 8.1 min on 16 vCPUs (Intel Xeon).", "r²SCAN+rVV10 single point (14 atoms, 30 k-points, light settings): 15 s on 4 vCPUs (Intel Xeon).", "r²SCAN+rVV10 single point, 2 runs (28 atoms, spin-polarised, light settings): 25 s (15 k-points) and 34 s (18 k-points) on 16 vCPUs (Intel Xeon).", "r²SCAN+rVV10 single point with band energies, 2 runs (14 atoms, 96 k-points, spin-polarised): 3.3 min (bands at 46 k-points) and 4.4 min (bands at 122 k-points) on 16 vCPUs (Intel Xeon).", "Together these used 9.4 vCPU-hours."]}}